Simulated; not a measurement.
{"formula": "Bi4InS7", "space_group": "Cm", "property": "Bader charges", "method": {"name": "r²SCAN+rVV10, with Bader's analysis of the density", "program": "our DFT code", "known_error": "In our tests on over 100 crystals, our DFT code's and VASP's mean charges of an element differed by 0.01 e in the median, and by about 0.3 e at most, in perchlorates, where our DFT code's match a calculation with all the electrons."}, "notes": ["Sites are numbered by element in the order of the structure's list, and are given only where an element's atoms differ by 0.05 e or more.", "A Bader charge is not an oxidation state: in a salt it's usually smaller, and in an alloy it also counts how the atoms share the space.", "Our own script averages the atoms' charges, and gives any maximum of the density on a bond between two like atoms of a non-metal or metalloid to those atoms.", "Electrons between the atoms, as in an electride, count as an atom's unless the density has a maximum there.", "The values leave out spin–orbit coupling."], "caution": "The crystal's structure or ground state is in some doubt; see the notes after the results.", "structure": {"cell": {"a": 13.053, "b": 4.005, "c": 11.845, "beta": 106.65}, "sites": [["Bi", "2a", 0, 0, 0], ["Bi", "2a", 0.1371, 0, 0.4356], ["Bi", "2a", 0.31, 0, 0.1662], ["Bi", "2a", 0.6808, 0, 0.7956], ["In", "2a", 0.8965, 0, 0.5655], ["S", "2a", 0.0381, 0, 0.7762], ["S", "2a", 0.2925, 0, 0.6407], ["S", "2a", 0.3421, 0, 0.9469], ["S", "2a", 0.5211, 0, 0.5226], ["S", "2a", 0.6606, 0, 0.0318], ["S", "2a", 0.7522, 0, 0.3614], ["S", "2a", 0.9603, 0, 0.2151]], "relaxed_in": "r²SCAN+rVV10", "starting_structure": "a calculated one from the Alexandria database"}, "values": {"mean_charges_e": {"Bi": 1.3, "In": 1.35, "S": -0.93}, "charges_of_unlike_sites_e": {"Bi1": 1.26, "Bi2": 1.33, "Bi3": 1.3, "Bi4": 1.3, "S1": -0.88, "S2": -0.96, "S3": -0.91, "S4": -1.01, "S5": -0.93, "S6": -0.94, "S7": -0.92}, "mean_basin_volumes_Å3": {"Bi": 22.9, "In": 16.3, "S": 27.0}}, "ground_state": {"method": "r²SCAN+rVV10", "program": "our DFT code", "energy_above_hull_meV_per_atom": 76, "magnetic_order": "none"}, "notes_on_the_results": {"notes": ["The remaining notes are on the crystal's structure and ground state.", "The crystal's relaxation moved far from the starting structure.", "The ground state's Fermi level lies about 0.6 eV above a gap of about 1.1 eV, with 1 electron between them for every 12 atoms."]}, "run_times": {"this_property": ["Our DFT code, r²SCAN+rVV10 single point with Bader charges (12 atoms, 384 k-points): 29 s on 16 vCPUs (AMD EPYC)."]}}